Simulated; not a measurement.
{"formula": "CsRbTlSb", "space_group": "Imm2", "property": "band gap", "method": {"name": "HSE06, without phonons or spin–orbit coupling, but for the values that name the coupling", "program": "dft", "known_error": "In our tests on 27 semiconductors to which it gave under 1 eV, HSE06 missed the measured gap by 0.2 eV on average."}, "notes": ["HSE06's band edges were sought on its k-mesh, at points where the ground state's bands lie at or near their edges, and where its own levels pointed to a narrower gap. So a place that symmetry doesn't fix is usually taken from those bands, and is only rough.", "The change that spin–orbit coupling makes to the gap is from HSE06 made self-consistent with it.", "In our tests on 16 gaps under 4 eV, HSE06 with the coupling was 0.2 eV narrower than measured on average, and it can be 1 eV narrower in an ionic crystal.", "Coordinates of k are in the reciprocal axes of the conventional cell."], "structure": {"cell": {"a": 4.642, "b": 6.195, "c": 11.689}, "sites": [["Cs", "2a", 0, 0, 0], ["Rb", "2b", 0, 0.5, 0.1875], ["Tl", "2b", 0, 0.5, 0.767], ["Sb", "2a", 0, 0, 0.4279]], "relaxed_in": "r²SCAN+rVV10", "starting_structure": "a calculated one from the Alexandria database"}, "values": {"band_gap_eV": 0.31, "gap_type": "indirect", "valence_top_at": "near k = (0.13, 0, 1)", "conduction_bottom_at": "near k = (0.39, 0.26, 0.02)", "least_direct_gap_eV": 0.96, "least_direct_gap_at": "near k = (0.07, 0.52, 0)", "band_gap_with_spin_orbit_eV": 0.22, "least_direct_gap_with_spin_orbit_eV": 0.62}, "ground_state": {"method": "r²SCAN+rVV10", "program": "dft", "energy_above_hull_meV_per_atom": 11, "band_gap_eV": 0.12, "band_gap_with_spin_orbit_eV": 0.0, "magnetic_order": "none"}, "notes_on_the_results": {"notes": ["The remaining notes are on the crystal's structure and ground state.", "Spin–orbit coupling takes the ground state's density of states at the Fermi level from 0.00 to 0.07 per eV per atom."]}, "run_times": {"this_property": ["HSE06 single point with band energies, 6 runs (4 atoms): from 15 s (96 k-points, bands at 4 k-points) to 33 s (96 k-points, bands at 21 k-points) on 16 vCPUs (Intel Xeon), summing to 2.5 min.", "HSE06+SOC single point with band energies, 3 runs (4 atoms, 96 k-points): from 2.2 min (bands at 3 k-points) to 3.9 min (bands at 21 k-points) on 16 vCPUs, summing to 8.5 min.", "Together these used 2.9 vCPU-hours."]}}